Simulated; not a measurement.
{"formula": "CaCrTi(PO4)3", "space_group": "R3c", "property": "spontaneous polarisation and its reversal", "method": {"name": "r²SCAN+U (U = 1 eV on Cr and 1.4 eV on Ti), with a search for a non-polar structure from which the Berry phase could be followed, at 0 K", "program": "The DFT code, with our own scripts for that search", "known_error": "The search can miss a real ferroelectric, as in our tests it did NaNO₂, which reverses by turning its groups."}, "notes": ["The remaining notes are on the crystal's structure and ground state.", "In our tests on oxides, the gap in r²SCAN with a U missed measured ones by 0.5 eV on average, and was about as often too wide as too narrow.", "r²SCAN+U can choose the wrong magnetic order, or give one to a crystal that really has none."], "values": {"spontaneous_polarisation_μC_per_cm2": null, "switching_barrier_upper_bound_meV_per_atom": null, "polar_well_depth_upper_bound_meV_per_atom": null, "ideal_switching_field_upper_bound_MV_per_cm": null}, "structure": {"cell": {"a": 8.529, "c": 21.72}, "sites": [["Ca", "6a", 0, 0, 0.0003], ["Cr", "6a", 0, 0, 0.1437], ["Ti", "6a", 0, 0, 0.352], ["P", "18b", 0.0007, 0.2894, 0.2477], ["O", "18b", 0.017, 0.2014, 0.1898], ["O", "18b", 0.0289, 0.1894, 0.9145], ["O", "18b", 0.1523, 0.4719, 0.9733], ["O", "18b", 0.166, 0.4801, 0.2501]], "relaxed_in": "r²SCAN+U (U = 1 eV on Cr and 1.4 eV on Ti)", "starting_structure": "a calculated one from the Materials Project"}, "ground_state": {"method": "r²SCAN+U", "program": "dft", "energy_above_hull_meV_per_atom": 0, "magnetic_order": "antiferromagnetic"}, "notes_on_the_results": {"notes": ["No polarisation is given. It would be the change from a non-polar structure that lies halfway between the crystal and a copy with its whole polarisation reversed. No such structure was found in the crystal's own cell that the atoms could reach by moving directly, without colliding. A non-polar structure that leads to no such copy may still lie nearby. Each atom is taken straight to a nearby place of its kind in the reversed copy, so routes on which a group turns far, and most on which layers slide, aren't tried. Nor are those in which spins turn over, or electrons hop between atoms."]}}